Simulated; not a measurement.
{"film": "amorphous In–Ga–Zn oxide (In:Ga:Zn = 1:4:1)", "defect": "one H in an oxygen vacancy", "series": "Single H atoms in oxygen vacancies in amorphous In–Ga–Zn oxide (In:Ga:Zn = 1:4:1), from site to site", "method": "Plane-wave PAW DFT in our DFT code, at the one k-point (¼, ¼, ¼) and at the film's own fixed lattice. r²SCAN found the structures, with the middle of a smooth cutoff at 330 eV in the searches and then at 540 eV. HSE06, DD-PBE0 and HISS are single points at those structures, at 510 eV. DD-PBE0 has 1/ε∞ = 0.294 of exact exchange, by the film's calculated ε∞, and HISS is a double range-separated hybrid. An even number of electrons was relaxed without spin, and then tested for a lower magnetic state in r²SCAN, but in the hybrids only at saddles with a narrow gap. \"HSE06, relaxed\" is no single point, but has each structure converged again in HSE06. At each charge DFT relaxed starting structures about the site, and for a full shell that stayed there a learned potential proposed more. The lowest form at the site was taken, which needn't be the lowest in the cell. Where hops were searched, it then settled, step by step, into any lower minimum that it reaches with its electrons kept, either over less than 0.2 eV or, if that minimum is no hop away, by a way no higher than its lowest hop. Values are for the settled form unless they say otherwise. Only forms with the H on metal were searched, and a hydroxyl beside trapped electrons may lie lower. Further electrons count as the defect's if a metal within 4.2 Å of the H has a good share of them, so their trap may be a new bond beside it. Some starts at −1 moved metals or an O by 1 to 3 Å to make room for one, and how fast such a form arises is unknown. The learned potential followed up only the first round of those starts, and only where that gave a new or lower form. A formation energy has the Fermi level at the conduction edge, counts O from ½O₂ and H from ½H₂ at rest, and has Kumagai and Oba's correction for a charge's images. A level (q/q′) is the Fermi level at which those charges tie. Levels are counted from the same method's conduction edge in the perfect cell, with its atoms at rest, so a negative one is in the gap and a positive one in the band. That edge is at Γ, from a 2×2×2 mesh. Electrons that spread over more than a quarter of the atoms are the band's, and give no value. Atoms' shares and charges, lengths and harmonic wavenumbers are r²SCAN's. A free energy adds the ideal gas and three modes for each atom that comes or goes, and no other change in the film's vibrations or edges. To see whether the glass itself had relaxed, each full shell's form was undone, with any missing O put back in the best of up to 25 holes. A form one hop away wasn't, and may include such a gain. It's the end of one of the lowest few hops, and others may end lower. In, Ga and Zn count as bonded to O within 2.65, 2.35 and 2.5 Å, and to H within 2.45, 2.2 and 2.25. A bond to O is broken or made if it passes that by 0.15 Å on both sides. Coordinates are in Å from the O, the vacant site, the H or the middle of two H.", "film's_making": "The film is modelled by 8 cubic, periodic and stoichiometric cells of 174 atoms, with no surface and no hydrogen of their own. A learned potential cooled each from a melt, at 10 K/ps from 1,900 to 700 K, at no pressure. r²SCAN relaxed the cells to zero pressure, though a cube keeps a shear stress of about 1 GPa, and aged them: it put a vacancy (neutral, and +2) or a proton at each O, or a hydride beside each metal atom, relaxed, undid that and relaxed again, and kept any form that was over 0.04 eV lower with no O–O or metal–metal bond. A wider search can still find lower ones. A sputtered or ALD film isn't made so, and its structure may differ.", "known_errors": "At 34 sites r²SCAN's search was repeated with twice the effort and another seed. Of their 60 forms, 49 kept their energy within 0.05 eV. Seven came out lower, by up to 0.4 eV (about 30% of r²SCAN's gap), and four higher, by up to 0.75. Forms in five compositions were relaxed again in cells eight times as large, in r²SCAN at the lower cutoff and with no new search. Some bare vacancies then gave their electrons to the band, and fell by 0.4 to 1.5 eV (30% of r²SCAN's gap or more), so the small cell can hold forms that a film wouldn't. They were all three neutral ones whose filled level lay within 0.3 eV of the conduction edge, three of 13 from there to 0.7, and seven of nine at +1 within 0.6, but none of 13 deeper forms. With electrons kept at the defect, 39 levels moved by 0.05 eV (root mean square; 4% of that gap), and 81 formation energies by 0.06, but 20 others, in which more than five atoms move over 0.5 Å, by 0.18 (15%). At the same structures, 16 r²SCAN levels differed in VASP by 0.04 eV, and 40 formation energies by 0.07 (root mean squares; 3 and 5% of the gap). From each method's conduction edge, 29 levels lay on average 0.57 eV higher in r²SCAN than in the RPA with G₀W₀'s edge, and 0.40 higher in HSE06 (19 and 14% of G₀W₀'s gap). DD-PBE0's and HISS's differed from the RPA's by 2 and 5% of it (root mean squares), though their gaps are 17% wider. Those tests were made before starts that rearrange the film were added at −1. With about twice the starts, that form's energy then stayed within 0.05 eV at 11 of 16 sites, fell at two, by up to 0.7 eV (about half of r²SCAN's gap), and rose at three, by up to 0.5. In cells eight times as large, 20 forms with two electrons trapped beside one H were relaxed again too. Five of the nine whose filled level lay over r²SCAN's conduction edge or within 0.3 eV of it gave them to the band, but none of 11 deeper ones. With their electrons kept, their levels moved by 0.05 eV (root mean square; 3% of r²SCAN's gap). ", "lab_check": "We found no measured thermodynamic level or formation energy of this defect in an amorphous film, so those and their trends with composition are unchecked. In crystalline ZnO, r²SCAN makes H on an O site a shallow donor, as is observed. Five of hydrogen's harmonic wavenumbers in crystalline ZnO and In₂O₃ were 5.3% from measured ones in r²SCAN (root mean square, with the stretches' anharmonicity taken out), which just misses our bar of 5%. This defect's two were 8% low and 5% high. HSE06's gap of amorphous InGaZnO₄ is 21% under measured ones, and DD-PBE0's and HISS's are 8 to 9% over.", "cell": {"atoms": "In12 Ga48 Zn12 O102", "side_Å": 12.91, "film's_density_g/cm³": 5.53}, "site": "cell 1, site 95 (Ga3), an O that was chosen at random, apart from its cell's others", "that_O_in_the_perfect_film": {"its_metals_(and_how_many_O_each_has)": "Ga at 1.81 Å (4 O), Ga at 1.93 Å (6 O), Ga at 1.94 Å (5 O)", "Bader_charge_e": -1.32, "electron's_potential_energy_over_the_mean_at_O_eV": 0.1, "atoms_within_3.5_Å_xyz": "O 0.00 0.00 0.00; Ga -1.22 1.28 0.39; Ga 0.96 -0.39 -1.63; Ga 1.39 -0.29 1.33; O 2.38 -0.75 -0.15; O 1.69 1.72 1.22; O 0.07 -2.07 -1.75; Ga -0.56 -2.68 -0.12; O -0.96 1.51 2.25; O -2.87 0.67 -0.01; O 0.35 -1.05 2.80; O -1.91 -2.16 1.00; O 1.88 1.56 -1.86; O -0.15 0.44 -3.05; O -1.07 3.08 0.03; O 0.94 -3.11 0.91; Ga 2.16 2.59 -0.38"}, "cell's_gap_eV": {"r²SCAN": 2.08, "HSE06": 3.2, "DD-PBE0": 4.34, "HISS": 4.18, "HSE06, relaxed": 3.25}, "calculated_static_permittivity_in_the_correction": 11.9, "charges": [{"charge": "+1", "starting_structures": "26", "hydrogen_is": "H on metal", "hydrogen": [{"nearest_O_Å": 2.461, "its_metals": "Ga at 1.59 Å (3 O), Ga at 1.99 Å (5 O)", "Bader_charge_e": -0.47}], "from_the_chosen_site_Å": 0.36, "film's_change": {"furthest_move": "Zn by 1.54 Å", "move_over_0.5_Å": "1 Zn", "bonds_broken": "2 Zn–O", "bonds_made": "2 Zn–O"}, "atoms_within_3.5_Å_xyz": "H 0.00 0.00 0.00; Ga -1.12 1.01 0.50; Ga 1.11 -0.66 -1.51; Ga 1.59 -0.47 1.70; O 2.19 -1.11 0.12; O 0.07 -2.21 -1.40; O 1.72 1.44 1.37; O -2.74 0.29 0.18; O 2.04 1.14 -1.61; O -0.87 1.32 2.36; O -0.01 0.14 -2.90; O -1.00 2.75 0.03; Ga -0.47 -3.05 0.14; O 0.40 -1.18 2.98; Ga 2.28 2.32 -0.23; O -1.79 -2.46 1.25", "H's_wavenumbers_cm⁻¹": [1841, 772, 625], "formation_energy_eV": {"r²SCAN": 3.56, "HSE06": 3.62, "DD-PBE0": 4.15, "HISS": 4.21, "HSE06, relaxed": 3.66}, "of_which_the_images'_correction_in_r²SCAN_eV": 0.1, "to_add_for_a_free_energy_eV": {"for its H, against 0.05 bar of H₂": {"250 °C": 0.43}, "note": "Those two gases can't be in equilibrium together. In H₂, water sets a far lower potential for O, which wasn't calculated."}}, {"charge": "0", "starting_structures": "10, of which 7 gave electrons to the conduction band and 1 trapped their charge elsewhere in the film", "hydrogen_is": "H on metal", "hydrogen": [{"nearest_O_Å": 2.424, "its_metals": "Ga at 1.58 Å (3 O), Ga at 2.01 Å (5 O)", "Bader_charge_e": -0.47}], "trapped_electrons": {"of_the_highest_filled_level": "Ga with 3 O has 31% (and gains 0.48 e), Ga with 4 O has 6% (and gains 0.10 e)", "closest_of_those_metals": "Ga–Ga at 2.89 Å, against 3.02 in the perfect film"}, "from_the_chosen_site_Å": 0.2, "film's_change": {"furthest_move": "O by 1.46 Å", "move_over_0.5_Å": "8 O, 2 Zn and 1 Ga", "bonds_broken": "1 Ga–O and 4 Zn–O", "bonds_made": "1 In–O, 1 Ga–O and 4 Zn–O"}, "trapped_electrons'_Kohn–Sham_level_eV": {"r²SCAN": -0.35, "HSE06": -0.89, "DD-PBE0": -1.89, "HISS": -1.48, "HSE06, relaxed": -0.97}, "formation_energy_eV": {"r²SCAN": 4.98, "HSE06": 4.95, "DD-PBE0": 5.05, "HISS": 5.4, "HSE06, relaxed": 4.96}}, {"charge": "−1", "starting_structures": "109, of which 44 gave electrons to the conduction band, 5 trapped their charge elsewhere in the film and 5 went to another place or bonding", "hydrogen_is": "H on metal", "hydrogen": [{"nearest_O_Å": 2.444, "its_metals": "Ga at 1.58 Å (3 O), Ga at 1.96 Å (5 O)", "Bader_charge_e": -0.47}], "trapped_electrons": {"of_the_highest_filled_level": "Ga with 3 O has 27% (and gains 0.79 e), Ga with 4 O has 11% (and gains 0.28 e)", "closest_of_those_metals": "Ga–Ga at 2.49 Å, against 3.02 in the perfect film"}, "from_the_chosen_site_Å": 0.27, "film's_change": {"furthest_move": "O by 1.62 Å", "move_over_0.5_Å": "9 O, 2 Zn and 1 Ga", "bonds_broken": "1 Ga–O and 4 Zn–O", "bonds_made": "1 In–O, 1 Ga–O and 4 Zn–O"}, "atoms_within_3.5_Å_xyz": "H 0.00 0.00 0.00; Ga -1.35 0.72 0.39; Ga 1.16 -0.41 -1.53; Ga 1.73 -0.20 1.69; O 2.29 -0.84 0.09; O 0.23 -2.02 -1.53; O -1.10 2.53 0.20; O 1.73 1.66 1.42; O 0.04 0.44 -2.89; Ga -0.32 -2.91 -0.02; O -1.89 0.33 2.21; O 2.06 1.42 -1.58; O -1.66 -2.26 1.02; O -2.96 0.25 -0.35; O 0.62 -0.96 2.97; Ga 2.39 2.49 -0.12", "H's_wavenumbers_cm⁻¹": [1878, 730, 662], "trapped_electrons'_Kohn–Sham_level_eV": {"r²SCAN": -0.22, "HSE06": -0.78, "DD-PBE0": -1.75, "HISS": -1.27, "HSE06, relaxed": -0.91}, "formation_energy_eV": {"r²SCAN": 5.13, "HSE06": 4.85, "DD-PBE0": 4.5, "HISS": 5.0, "HSE06, relaxed": 4.81}, "of_which_the_images'_correction_in_r²SCAN_eV": 0.06, "to_add_for_a_free_energy_eV": {"note": "Those two gases can't be in equilibrium together. In H₂, water sets a far lower potential for O, which wasn't calculated."}}], "level_(+1/−1)_from_the_conduction_edge_eV": {"r²SCAN": 0.79, "HSE06": 0.61, "DD-PBE0": 0.17, "HISS": 0.39, "HSE06, relaxed": 0.58}, "stable_charge_at_the_conduction_edge,_before_any_hop": {"r²SCAN": "+1", "HSE06": "+1", "DD-PBE0": "+1", "HISS": "+1", "HSE06, relaxed": "+1"}, "those_methods_agree_on_it": true, "formation_energy_of_this_site's_vacancy_with_no_H,_before_any_settling_elsewhere,_by_charge_eV": {"+2": {"r²SCAN": 4.74, "HSE06": 5.01, "DD-PBE0": 6.03, "HISS": 6.14, "HSE06, relaxed": 5.09}, "0": {"r²SCAN": 4.2, "HSE06": 4.05, "DD-PBE0": 4.17, "HISS": 4.49, "HSE06, relaxed": 4.04}}, "energy_of_filling_it_from_H₂,_for_each_H,_with_electrons_at_the_conduction_edge_eV": {"from charge 0 to +1": {"r²SCAN": -0.65, "HSE06": -0.43, "DD-PBE0": -0.02, "HISS": -0.27, "HSE06, relaxed": -0.39}, "from charge +2 to +1": {"r²SCAN": -1.18, "HSE06": -1.39, "DD-PBE0": -1.88, "HISS": -1.93, "HSE06, relaxed": -1.44}}, "notes": ["At charge 0, in r²SCAN, the highest filled level lies over the conduction edge or within 0.6 eV of it, so in a larger cell the band may take its electrons.", "At charge −1, in r²SCAN, the highest filled level lies over the conduction edge or within 0.3 eV of it, so in a larger cell the band may take its electrons.", "At charge −1, a start whose charge was trapped further off, and so doesn't count as this defect's, lay 0.3 eV lower in the search.", "At charge −1, a start in which the vacancy or its H went to another place or bonding lay 0.3 eV lower in the search.", "At charge −1, the film doesn't go back once the defect is undone, but in r²SCAN stays 0.17 eV over where it began."], "note_on_the_runs": "A run of rough relaxations has up to four, with the time of all and the steps of the longest.", "run_times": ["rough r²SCAN relaxations of a search, in our DFT code, 75 runs (174 atoms): 91 to 2,716 s each on 4 vCPUs (AMD EPYC, AMD EPYC 9755, Intel Xeon).", "relaxations with a learned potential, and not DFT, 2 runs (174 atoms): 5 to 7 s each on one shared H100.", "r²SCAN relaxation and single point, in our DFT code, 6 runs (174 atoms): 239 to 880 s each on 8 vCPUs (AMD EPYC, AMD EPYC 9755, Intel Xeon).", "single points in HSE06, DD-PBE0, HISS, with the search for lower states, in our DFT code, 4 runs (174 atoms): 41 to 89 s each on one H100.", "HSE06 relaxation and single point, in our DFT code, 4 runs (174 atoms): 24 to 47 s each on one H100.", "r²SCAN force constants by finite differences, in our DFT code, 3 runs (174 atoms): 281 to 541 s each on 8 vCPUs (AMD EPYC 9755, Intel Xeon).", "the molecule O₂ in each method, in our DFT code (2 atoms): 68 s on one H200.", "the molecule H₂ in each method, in our DFT code (2 atoms): 68 s on one H200.", "rough r²SCAN relaxations of a search, in our DFT code (174 atoms): 8 s on one H200.", "r²SCAN relaxation and single point, in our DFT code (174 atoms): 13 s on one H100.", "single points in HSE06, DD-PBE0, HISS, with the search for lower states, in our DFT code (174 atoms): 50 s on one H200.", "HSE06 relaxation and single point, in our DFT code (174 atoms): 20 s on one H200.", "single points in r²SCAN, HSE06, DD-PBE0, HISS, with the search for lower states, in our DFT code (174 atoms): 117 s on one H200.", "single points in HSE06, with the search for lower states, in our DFT code (174 atoms): 35 s on one H200."]}